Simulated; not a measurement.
{"formula": "Sr2MgPt2", "space_group": "Immm", "property": "orbital make-up of the electronic states", "method": {"name": "r²SCAN, with Löwdin's projections of the states", "program": "our DFT code", "known_error": "In our tests on 61 crystals, our DFT code and VASP agreed within 0.05 eV on a centre and 1 point on a share nine times in ten, but another choice of orbitals often changes a share by 10 to 60% of itself, and typically moves a centre by 0.1 eV, or by 0.3 for an early metal's d and 0.7 for a metal's p."}, "notes": ["Our DFT code projects the states on free atoms' orbitals, made orthogonal by Löwdin's method, and our own script averages over energy, so counts and shares are approximate.", "A shell's centre is the mean energy of the middle 80% of its filled states, over all its element's atoms, and its marks are the means around their 10% and 90% points. Its count includes its share of the bonds, so a formally empty shell has one too.", "Energies are from the Fermi level, and states are counted down to −12 eV. A shell may have gaps between its marks, so its centre is a mean and needn't be a level. Weight in a distant band can pull a mark far out, and the centre too.", "Densities of states are of both spins, and are converged to about 5%, except beside narrow peaks and in dips. Those at the Fermi level are averaged over about 0.1 eV, so beside a steep edge they take in its tail.", "The empty d shell of Sr is projected on for the shares, and not for the counts.", "The d shell of Sr is wide enough to take in part of the neighbours' states, so its weight at the Fermi level can be too high.", "These states are calculated without spin–orbit coupling, which would split Pt 5d."], "caution": "Some of these results are doubtful; see the notes after them.", "structure": {"cell": {"a": 4.398, "b": 5.962, "c": 9.411}, "sites": [["Sr", "4i", 0, 0, 0.3019], ["Mg", "2b", 0, 0.5, 0.5], ["Pt", "4g", 0, 0.2642, 0]], "relaxed_in": "r²SCAN", "starting_structure": "a calculated one, made by putting other elements into a structure from the Materials Project or the Crystallography Open Database and relaxing it with the learned potential PET-OMat"}, "values": {"filled_shells": {"Pt 5d": {"electrons_per_atom": 9.5, "centre_eV": -3.03, "lower_mark_eV": -3.9, "upper_mark_eV": -2.0}}, "states_at_the_fermi_level_per_eV_per_atom": 0.44, "mean_states_per_eV_per_atom_in_ranges_from_the_fermi_level": {"−1.5 to 0 eV": 0.34, "−0.3 to 0 eV": 0.41, "0 to 0.3 eV": 0.4, "0 to 1.5 eV": 0.6}, "shares_at_the_fermi_level_percent": {"Sr 4d": 42, "Pt 5d": 14, "the rest": 44}, "states_at_the_fermi_level_per_eV_per_atom_of_its_element": {"Sr 4d": 0.46, "Pt 5d": 0.16}}, "ground_state": {"method": "r²SCAN", "program": "our DFT code", "energy_above_hull_meV_per_atom": 10, "magnetic_order": "none"}, "notes_on_the_results": {"notes": ["Within 1.5 eV of the Fermi level the density of states, per eV and atom and averaged over about 0.1 eV, is highest (0.93) at +1.40 eV. Within 1.5 eV of the Fermi level it is lowest (0.29) at −1.40 eV.", "The rest of the states lies in shells that aren't named, such as most elements' outer s, or in no orbital, as between the atoms. At the Fermi level it is so large that the named shells are a poor description. Most metals' empty p shells aren't projected on, so their neighbours' counts and shares take in part of that weight."]}, "run_times": {"this_property": ["Our DFT code, r²SCAN single point with density of states, 2 runs (5 atoms, 9×9×9 k-mesh, 17×17×17 k-mesh for the density of states): 12 to 21 s each on 16 vCPUs (AMD EPYC).", "Of these, the runs added for the analysis of the shells (methods run: r²SCAN) used 5.6 vCPU-minutes.", "Of these, the runs added for the analysis of the Fermi level (methods run: r²SCAN) used 3.2 vCPU-minutes.", "A calculation may also rest on runs that weren't added for it."]}}